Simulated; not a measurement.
{"formula": "CaGe3Se4", "space_group": "Pm", "property": "spin–orbit splittings at the band edges", "method": {"name": "r²SCAN with spin–orbit coupling", "program": "dft", "known_error": "In our tests on 11 semiconductors with no atom heavier than tellurium, r²SCAN's split-off energies were typically 5% under the measured ones (in Carrier and Wei, arXiv:cond-mat/0403409), while its gaps are usually too narrow, and its spin splittings have had only one test against measurement (Sakano et al., arXiv:1205.3005)."}, "notes": ["The bands, and so the gap, were made self-consistent with spin–orbit coupling, with no atom moved.", "Coordinates of k are in the reciprocal axes of the conventional cell."], "caution": "The crystal's structure or ground state is in some doubt; see the notes after the results.", "values": {"r²SCAN_gap_without_the_coupling_eV": 0.74, "r²SCAN_gap_with_the_coupling_eV": 0.71, "valence_top_at": "near k = (0.5, 0.01, 0)", "conduction_bottom_at": "near k = (0.5, 0.03, 0)", "valence_spin_splitting_meV": 5, "valence_spin_splitting_coefficient_α_eV_Å": 0.32, "conduction_spin_splitting_meV": 32, "conduction_spin_splitting_coefficient_α_eV_Å": 0.44}, "structure": {"cell": {"a": 4.184, "b": 3.975, "c": 11.604, "beta": 90.75}, "sites": [["Ca", "1a", 0, 0, 0], ["Ge", "1a", -0.0306, 0, 0.4973], ["Ge", "1b", 0.5233, 0.5, 0.762], ["Ge", "1b", 0.4927, 0.5, 0.2655], ["Se", "1a", 0.0788, 0, 0.2574], ["Se", "1a", 0.9308, 0, 0.746], ["Se", "1b", 0.5024, 0.5, 0.9868], ["Se", "1b", 0.5601, 0.5, 0.4865]], "relaxed_in": "r²SCAN+rVV10", "starting_structure": "a calculated one from the Open Quantum Materials Database"}, "ground_state": {"method": "r²SCAN+rVV10", "program": "dft", "energy_above_hull_meV_per_atom": 65, "magnetic_order": "none"}, "notes_on_the_results": {"notes": ["Without the coupling, neither edge is a threefold level that lies clear of the other bands, so no split-off energy is given.", "Spins at the valence edge: the band's two branches lie 5.3 meV apart. The edge lies 0.008 Å⁻¹ from the zone-boundary point k = (0.5, 0, 0), where time reversal makes them meet, and 1.5 meV higher than the band there. Near that point they part by 2αk, with a linear coefficient α of 0.32 eV Å along [0 1 0], 0.16 roughly along [3 0 −1], and next to nothing at right angles to both. The spins mix Rashba's pattern with Dresselhaus's. Their component along any one axis makes up at most 81% of their squared length, with each direction of k weighted by its splitting squared. Rashba's pattern makes up 57% of the spins' squared length, with the same weights.", "Spins at the conduction edge: the band's two branches lie 32 meV apart. The edge lies 0.049 Å⁻¹ from the zone-boundary point k = (0.5, 0, 0), where time reversal makes them meet, and 15 meV lower than the band there. Near that point they part by 2αk, with a linear coefficient α of 0.44 eV Å along [0 1 0], 0.24 roughly along [1 0 1], and next to nothing at right angles to both. The spins turn the opposite way to k as k goes round the point, in Dresselhaus's pattern. Their component along any one axis makes up at most 76% of their squared length, with each direction of k weighted by its splitting squared. Rashba's pattern makes up 11% of the spins' squared length, with the same weights.", "The remaining notes are on the crystal's structure and ground state.", "The crystal's relaxation moved far from the starting structure.", "At its size, the gap in r²SCAN+rVV10 is typically 20 to 40% too narrow, by our tests, and can be under half the real one."]}, "run_times": {"this_property": ["r²SCAN single point, 2 runs (8 atoms): 7 s (50 k-points) and 24 s (196 k-points) on 4 vCPUs (AMD EPYC).", "r²SCAN single point with band energies, 4 runs (8 atoms, 50 k-points): from 6 s (bands at 10 k-points) to 41 s (bands at 118 k-points) on 4 vCPUs (AMD EPYC), summing to 74 s.", "r²SCAN+SOC single point with band energies (8 atoms, 50 k-points, with a search for the band edges over many further k-points): 35 s on 16 vCPUs (AMD EPYC).", "Together these used 16 vCPU-minutes."]}}